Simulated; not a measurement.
{"formula": "Ti3Rh2Cu", "space_group": "P4/mmm", "property": "optical response and colour of a metal", "method": {"name": "r²SCAN", "program": "dft", "known_error": "In our tests on 21 metals, its reflectance near 633 nm missed the measured one by 4 percentage points in the median, but by 19 to 28 in copper, TiN and AuAl₂, and in an earlier test by 38 in VN."}, "notes": ["The spectrum is that of independent particles, without local fields or spin–orbit coupling. The free electrons' damping isn't calculated, but taken as 0.1 eV. The transitions between bands are smeared by 0.1 eV, and their lifetimes, which would smooth peaks and dips, are left out.", "A reflectance is a flat surface's at normal incidence, and the colour is that of its mirror reflection in daylight. They and ε are means over polarisations. The film is free-standing and has that mean ε, and the sunlight is AM1.5G. The sphere is far smaller than the wavelength, and a value for a range is a mean over photon energy. The dip is the lowest clear local minimum from 390 to 750 nm, and its place is only rough.", "These are the figures of the magnetic order that is given, and can change much with that order. The plasma energy and colour can be far off if the moments are false.", "The lowest plasmon is taken as the first energy at which ε₁ rises through zero with an ε₂ under 2, or under 5 if that zero is sharp. The strongest peak of energy loss can lie far higher. Over 8 eV ε₁ often grazes zero, so the plasmon can be many eV wide, and another zero could have counted. Its energy hasn't been tested against measurement."], "caution": "The crystal's structure or ground state is in some doubt; see the notes after the results.", "values": {"unscreened_plasma_energy_of_free_electrons_eV": 3.58, "least_unscreened_plasma_energy_over_polarisations_eV": 1.69, "polarisation_of_plasmon_and_onset": "across c", "lowest_plasmon_eV": 12.75, "interband_onset_eV": null, "reflectance_percent": {"450 nm": 43, "550 nm": 40, "633 nm": 51, "650 nm": 53}, "permittivity_at_633_nm": {"ε1": -2.0, "ε2": 14}, "dip_in_reflectance": {"wavelength_nm": 520, "reflectance_percent": 39}, "interband_ε2": {"0.5 eV": 58, "0.75 eV": 62, "1 eV": 55, "1.25 eV": 32, "1.5 eV": 22, "2 eV": 13, "3 eV": 15, "5 eV": 12}, "plasmonic_quality_−ε1/ε2_at_633_nm": 0.14, "colour_CIELAB": {"L*": 71, "a*": 9, "b*": 0, "C*": 9}, "sunlight_absorbed_by_an_opaque_piece_percent": 43, "daylight_through_a_10_nm_film_percent": 35, "width_of_hyperbolic_range_eV": 0.0, "absorption_of_a_small_sphere_in_water_um2_per_um3": {"400 to 700 nm": 14, "700 to 1350 nm": 5.2}, "mean_interband_ε2_from_800_to_2500_nm": 46}, "structure": {"cell": {"a": 3.02, "c": 9.6}, "sites": [["Ti", "1a", 0, 0, 0], ["Ti", "2g", 0, 0, 0.3366], ["Rh", "2h", 0.5, 0.5, 0.1641], ["Cu", "1d", 0.5, 0.5, 0.5]], "relaxed_in": "r²SCAN", "starting_structure": "a calculated one from the Alexandria database"}, "ground_state": {"method": "r²SCAN", "program": "dft", "energy_above_hull_meV_per_atom": 51, "magnetic_order": "antiferromagnetic"}, "notes_on_the_results": {"notes": ["The free electrons' plasma energy is 3.58 eV (4.2 across c and 1.7 along c). The plasmon is given for light polarised across c, where the crystal conducts best. That polarisation's ε₁ first rises through zero at 1.97 eV, but with an ε₂ of 14 that is too damped to count as a plasmon. The lowest zero that is sharp, or has little loss, is the plasmon at 12.75 eV.", "Up to 8 eV, the mean ε₂ of the transitions between bands has a local peak of 23 at 3.8 eV. For light polarised across c, the ε₂ of the transitions between bands is already over 1 at 0.3 eV, the lowest energy that is looked at, so no onset is given. A clear window, in which it stays under 1 just above the plasmon, is looked for only where the plasmon lies under 5 eV.", "At 633 nm, depending on the polarisation, it reflects 49% across c and 57% along c, a contrast of 8 points.", "Between 0.5 and 5 eV, a small sphere of it in water absorbs with its most prominent peak at 2.17 eV, where its cross-section for each volume is 17 μm² per μm³ and ε is −1.2 + 10i for the polarisation that absorbs most. By 5 eV that cross-section has risen further, to 41. The sphere's plasmon needs ε₁ near −3.5 and a small ε₂.", "From 0.3 eV, the lowest energy that is looked at, to 0.87 eV, ε₁ is negative for one polarisation and positive for another, and that is the widest of several such stretches. But to count as hyperbolic it has to be larger in size than ε₂ in both, and no such range is 0.05 eV wide. Within that stretch it comes nearest at 0.52 eV, where ε is −51 + 59i across c and 59 + 79i along c.", "The remaining notes are on the crystal's structure and ground state.", "DFT often gives a metal weak moments that the real one lacks, so this one's may not be real."]}, "run_times": {"this_property": ["r²SCAN single point with independent-particle optics (12 atoms, 512 k-points, 128-point k-mesh for the optics, 196 bands, k·p interpolation between the k-points, spin-polarised): 3.0 min on 16 vCPUs (Intel Xeon)."]}}